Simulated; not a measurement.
{"material": "amorphous Zr₅₀Al₂₈Hf₁₆Nb₆ oxide", "nominal_atomic_percent": {"Al": 9.69, "Hf": 5.54, "Nb": 2.08, "O": 65.4, "Zr": 17.3}, "how_its_cells_were_made": "The learned potential PET-MAD-S 1.6 cooled 6 melts of about 101 atoms (starting temperature 3400 to 3900 K) at 75 to 86 K/ps, with its pressure corrected to DFT's, to 45% of their starting temperature, and then to 300 K in a few ps. VASP, in r²SCAN+rVV10 without spin, then relaxed each glass's atoms and volume at 0 K. Springs kept the hot anions from pairing. So fast a quench leaves more disorder than a real glass has, and the composition may really crystallise or unmix.", "cell": "Number 3 of 6. One cell's values scatter about the glass's.", "atoms_in_the_cell": {"Al": 10, "Hf": 6, "Nb": 2, "O": 66, "Zr": 17}, "structure": {"method": "A learned potential's quench, last relaxed in r²SCAN+rVV10 by our DFT code.", "cubic_cell_side_angstrom": 10.55, "positions_angstrom": {"Al": [[9.92, 5.24, 7.41], [1.64, 3.58, 7.28], [0.74, 10.38, 4.79], [6.19, 8.62, 8.31], [0.23, 2.67, 5.08], [8.52, 1.14, 5.95], [1.16, 2.17, 10.21], [4.59, 4.31, 6.31], [3.39, 1.48, 5.47], [1.2, 7.84, 3.84]], "Hf": [[0.51, 10.28, 1.46], [4.5, 3.41, 10.11], [8.58, 10.15, 9.32], [6.4, 8.9, 4.77], [4.23, 5.98, 3.22], [7.28, 5.78, 4.83]], "Nb": [[6.96, 0.08, 1.56], [1.36, 5.31, 10.31]], "O": [[3.79, 5.54, 5.13], [7.67, 9.12, 0.37], [8.88, 4.82, 4.36], [1.74, 2.32, 8.48], [2.55, 0.39, 1.6], [10.5, 7.54, 2.37], [6.75, 9.35, 2.86], [6.16, 5.13, 6.36], [3.57, 1.42, 3.64], [8.62, 3.6, 1.42], [2.95, 7.47, 2.97], [10.38, 6.57, 9.99], [7.85, 1.17, 0.07], [4.61, 9.01, 9.12], [0.32, 1.8, 1.27], [3.35, 5.12, 9.97], [0.89, 6.19, 4.49], [5.73, 7.06, 4.04], [5.14, 0.32, 1.29], [10.23, 9.48, 7.97], [10.21, 9.14, 10.54], [4.36, 0.59, 6.73], [5.76, 6.81, 8.82], [0.18, 7.0, 7.14], [2.13, 7.26, 10.3], [2.83, 7.33, 7.78], [1.15, 5.15, 1.56], [10.32, 0.94, 6.14], [9.21, 0.1, 2.23], [8.02, 7.65, 4.87], [7.76, 6.17, 10.35], [3.08, 4.52, 7.15], [5.41, 3.31, 1.31], [8.28, 6.23, 2.27], [1.5, 9.53, 3.24], [5.27, 3.62, 8.1], [5.57, 8.5, 6.64], [2.42, 8.0, 5.38], [0.42, 3.54, 3.42], [1.46, 0.39, 10.06], [4.53, 1.5, 9.47], [3.5, 3.95, 2.95], [5.14, 6.15, 1.22], [0.13, 4.01, 6.33], [4.82, 2.77, 5.43], [9.82, 1.33, 9.01], [8.96, 2.27, 4.68], [0.65, 1.26, 3.75], [8.0, 8.41, 8.25], [0.17, 3.67, 10.16], [8.81, 4.29, 8.45], [3.87, 8.76, 0.9], [2.33, 9.67, 8.3], [7.58, 2.02, 7.1], [10.5, 8.84, 5.05], [2.16, 0.04, 5.87], [6.16, 4.58, 3.43], [7.86, 10.08, 5.73], [2.64, 2.83, 0.49], [1.98, 2.54, 5.78], [6.68, 10.44, 8.53], [8.41, 6.12, 6.84], [4.5, 9.61, 4.53], [1.03, 5.08, 8.28], [6.77, 3.88, 9.95], [7.05, 1.63, 2.83]], "Zr": [[5.78, 1.55, 7.72], [4.2, 7.13, 10.17], [6.93, 4.99, 1.27], [3.57, 9.08, 6.63], [9.12, 8.2, 6.46], [3.56, 10.43, 10.24], [10.19, 5.5, 3.07], [6.95, 5.23, 8.3], [3.56, 9.55, 2.76], [1.01, 7.99, 8.78], [5.26, 2.74, 3.27], [9.0, 7.47, 0.77], [8.8, 2.96, 9.95], [9.23, 2.09, 2.72], [2.13, 6.17, 6.25], [0.96, 0.56, 7.8], [2.09, 2.53, 2.52]]}}, "density": {"method": "The volume that VASP's r²SCAN+rVV10 gave after the learned potential's quench.", "known_error": "It was 4% from the measured density (root mean square) in 45 oxide glasses and dense films.", "g_per_cm3": 5.85}, "thermal_conductivity": {"method": "Calculated by the harmonic theory of Allen and Feldman, in r²SCAN+rVV10 without spin, by our plane-wave PAW DFT code. That relaxed the cell's atoms again at its volume, to 0.003 eV/Å, and found its force constants by perturbation theory, at 500 eV and Γ. They were interpolated to 4×4×4 wavevectors, with the long-ranged forces of the Born charges. A mode's diffusivity sums its couplings to the others by the heat flux, and we gave that sum's delta function a Gaussian's standard deviation of 1.2 meV, which is four spacings of the lower half of the modes. The modes have Bose–Einstein statistics, and the structure is frozen at every temperature. Anharmonicity, the long free paths of sound waves, any electrons' heat and a film's interfaces are left out.", "known_error": "It usually reads low, and it failed its check on films. For about 55 bulk oxide glasses at room temperature, it gave a median 0.8 of the measured value, and 0.65 to 1.1 for eight in ten. About a quarter of those were measured as diffusivities, which we multiplied by our own heat capacities. For 19 oxide and nitride films the median was 0.8 too, but that range was 0.5 to 1.6, and it predicted the changes between one laboratory's films no better than assuming none. In–Zn and In–Ga–Zn oxides read 0.45 to 0.75, and no oxide of Hf or Zr could be checked. Other temperatures are nearly unchecked, and the cold values can be much lower still, as Si₃N₄'s was at 100 K.", "at_300_k_w_per_m_k": 1.06, "along_x_y_and_z_at_300_k_w_per_m_k": [1.05, 1.11, 1.04], "by_temperature_w_per_m_k": {"100 K": 0.466, "150 K": 0.688, "200 K": 0.855, "250 K": 0.976, "300 K": 1.06, "400 K": 1.17, "500 K": 1.24, "600 K": 1.27}}, "dielectric_response": {"method": "Perturbation theory in r²SCAN+rVV10 by our DFT code, on a shifted 2×2×2 mesh, with the ions' part from the harmonic modes at Γ. One soft mode can dominate that part in a cell.", "known_error": "These weren't themselves checked against measurements. In 356 oxide cells both constants were a median 2% above those of a method in VASP, whose static constant erred by about 25% against measured oxides. That one was 1.6 to 1.8 times too high for five of nine films with much La or Zr, and only 0.4 to 0.6 of the four highest measured constants, those of Nb₂O₅, SrTa₂O₆, LaLuO₃ and a bismuth borate.", "electronic_dielectric_constant": 4.36, "static_dielectric_constant": 19.1, "mean_born_charges_e": {"Al": 3.07, "Hf": 5.0, "Nb": 5.98, "O": -2.4, "Zr": 5.04}}, "run_times": ["r²SCAN+rVV10 relaxation, perturbation theory with a field and Allen–Feldman sums in our DFT code (101 atoms): 522 s on 16 vCPUs (AMD EPYC)."]}